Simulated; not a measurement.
{"formula": "SrHfSe3", "space_group": "Pnma", "property": "electric field gradients and quadrupole couplings", "method": {"name": "r²SCAN+rVV10", "program": "dft", "known_error": "In our tests on 74 crystals, 83 quadrupole couplings of various elements lay typically 10% from the measured ones, and within 25% four times in five, though small ones can be far off."}, "notes": ["The gradients are for atoms at rest. Vzz is the tensor's principal value of largest size. A coupling is the size of eQVzz/h, for the isotope's tabulated quadrupole moment Q (Stone, IAEA, INDC(NDS)-0833, 2021). A site's number counts its element's sites in the structure's order.", "Spin–orbit coupling is left out, which can move the gradients at and beside Hf. In our tests it moved some heavy elements' by next to nothing, and Bi's in Bi₂Se₃ by over half."], "caution": "Some of these results are doubtful; see the notes after them.", "values": {"sites": {"Sr": {"Vzz_1e21_V_per_m2": 1.19, "asymmetry": 0.35, "isotope": "87Sr", "quadrupole_coupling_size_MHz": 8.76, "highest_NQR_line_MHz": 1.45}, "Hf": {"Vzz_1e21_V_per_m2": -9.65, "asymmetry": 0.45, "Vzz_axis": "at 13° to its shortest bond (to Se)", "isotope": "177Hf", "quadrupole_coupling_size_MHz": 787, "highest_NQR_line_MHz": 165}, "Se1": {"Vzz_1e21_V_per_m2": 6.53, "asymmetry": 0.13}, "Se2": {"Vzz_1e21_V_per_m2": -5.65, "asymmetry": 0.9}, "Se3": {"Vzz_1e21_V_per_m2": 2.74, "asymmetry": 0.08}}}, "structure": {"cell": {"a": 8.936, "b": 3.94, "c": 14.459}, "sites": [["Sr", "4c", 0.0608, 0.25, 0.1779], ["Hf", "4c", 0.3306, 0.25, 0.9433], ["Se", "4c", 0.2101, 0.25, 0.7825], ["Se", "4c", 0.3387, 0.25, 0.5123], ["Se", "4c", 0.4807, 0.25, 0.1072]], "relaxed_in": "r²SCAN+rVV10", "starting_structure": "a calculated one from the Alexandria database"}, "ground_state": {"method": "r²SCAN+rVV10", "program": "dft", "energy_above_hull_meV_per_atom": 2, "magnetic_order": "none"}, "notes_on_the_results": {"notes": ["Where the asymmetry is near 1, Vzz's sign and axis say little.", "The remaining notes are on the crystal's structure and ground state.", "At its size, the gap in r²SCAN+rVV10 is typically 20 to 40% too narrow, by our tests, and can be under half the real one."]}, "run_times": {"this_property": ["r²SCAN+rVV10 single point with electric field gradients (20 atoms, 84 k-points): 21 s on 16 vCPUs (AMD EPYC)."]}}